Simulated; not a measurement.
{"formula": "K4W2OCl10", "space_group": "I4/mmm", "property": "electric field gradients and quadrupole couplings", "method": {"name": "r²SCAN+U+rVV10 (U = 3 eV on W)", "program": "dft", "known_error": "In our tests on 74 crystals, none a known magnet or with a U, 83 quadrupole couplings lay typically 10% from the measured ones, but small ones can be far off, and in four salts with nearly degenerate d orbitals Fe's Mössbauer splittings were mostly 1.6 to 3 times too large."}, "notes": ["The gradients are for atoms at rest. Vzz is the tensor's principal value of largest size. A coupling is the size of eQVzz/h, for the isotope's tabulated quadrupole moment Q (Stone, IAEA, INDC(NDS)-0833, 2021). A site's number counts its element's sites in the structure's order.", "Spin–orbit coupling is left out, which can move the gradients at and beside W. In our tests it moved some heavy elements' by next to nothing, and Bi's in Bi₂Se₃ by over half.", "We haven't compared a gradient at W with measurement, so the known error doesn't cover it.", "The gradients are those of the magnetic state, whose order, uneven filling of the orbitals or slight distortion can give a site a gradient or an asymmetry that the structure's symmetry forbids. Where it makes a site's atoms differ, the largest is given. An NQR line leaves out the hyperfine field of that order, which would split it.", "The remaining notes are on the crystal's structure and ground state.", "The magnetic orders were compared without spin–orbit coupling, which is strong on W, and can change which is lowest.", "r²SCAN+U+rVV10 can choose the wrong magnetic order, or give one to a crystal that really has none."], "caution": "The crystal's structure or ground state is in some doubt; see the notes after the results.", "structure": {"cell": {"a": 7.071, "c": 17.477}, "sites": [["K", "4c", 0, 0.5, 0], ["K", "4d", 0, 0.5, 0.25], ["W", "4e", 0, 0, 0.1072], ["O", "2a", 0, 0, 0], ["Cl", "4e", 0, 0, 0.2453], ["Cl", "16m", 0.2429, 0.2429, 0.1127]], "relaxed_in": "r²SCAN+U+rVV10 (U = 3 eV on W)", "starting_structure": "a measured one from the Crystallography Open Database"}, "values": {"sites": {"K1": {"Vzz_1e21_V_per_m2": 0.52, "asymmetry": 0.66, "isotope": "39K", "quadrupole_coupling_size_MHz": 0.754, "highest_NQR_line_MHz": 0.403}, "K2": {"Vzz_1e21_V_per_m2": 0.185, "asymmetry": 0.0, "isotope": "39K", "quadrupole_coupling_size_MHz": 0.27, "highest_NQR_line_MHz": 0.135}, "W": {"Vzz_1e21_V_per_m2": -18.8, "asymmetry": 0.0}, "O": {"Vzz_1e21_V_per_m2": -0.89, "asymmetry": 0.05, "isotope": "17O", "quadrupole_coupling_size_MHz": 0.548, "highest_NQR_line_MHz": 0.164}, "Cl1": {"Vzz_1e21_V_per_m2": 7.88, "asymmetry": 0.0, "Vzz_axis": "along c (towards a neighbouring W)", "isotope": "35Cl", "quadrupole_coupling_size_MHz": 15.6, "highest_NQR_line_MHz": 7.78}, "Cl2": {"Vzz_1e21_V_per_m2": 11.4, "asymmetry": 0.0, "Vzz_axis": "at right angles to c (towards a neighbouring W)", "isotope": "35Cl", "quadrupole_coupling_size_MHz": 22.5, "highest_NQR_line_MHz": 11.3}}}, "ground_state": {"method": "r²SCAN+U+rVV10", "program": "dft", "energy_above_hull_meV_per_atom": 0, "magnetic_order": "antiferromagnetic"}, "notes_on_the_results": {"notes": ["By Löwdin's projections, Cl1's p orbital along the axis of Vzz holds 1.74 electrons, and the two across it 1.90 each on average; Cl2's p orbital along the axis of Vzz holds 1.70 electrons, and the two across it 1.92 each on average. These counts move charge from anions to cations, so they compare only between sites with like neighbours, and to about 0.03 electron. In our tests such counts followed large changes of a gradient, but not always those of about 10%.", "The remaining notes are on the crystal's structure and ground state.", "The electrons with a U may settle in several states, and this is the lowest that a search found in this cell.", "The ground state's band edges weren't searched for again with spin–orbit coupling, so its gap with that may be too wide.", "The gap in r²SCAN+U+rVV10 may be too narrow, but a U on Mo or W can also open a gap in a crystal that is really a metal."]}, "run_times": {"this_property": ["r²SCAN+U+rVV10 single point with electric field gradients (34 atoms, 64 k-points, spin-polarised): 54 s on 16 vCPUs (AMD EPYC).", "r²SCAN+U+rVV10 single point (34 atoms, 64 k-points, spin-polarised): 83 s on 16 vCPUs (AMD EPYC).", "Together these used 37 vCPU-minutes."]}}